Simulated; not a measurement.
{"reaction": "ZnHBr → ZnBr + H", "what": "Loss of H from bromohydridozinc as a radical, in the gas", "about": "Each species is calculated as one uncharged molecule in vacuum, in its lowest form found, whatever its form in a real solid, liquid or vapour. Molecules are chosen to fill series, and some have never been made.", "series": ["Loss of X from ZnBrX as a radical, in the gas", "Loss of H from ZnHZ as a radical, in the gas"], "method": {"program": "The DFT code, in Gaussian basis sets, with all electrons and scalar relativity (X2C).", "structures": "Shapes, conformers and spins were searched with the learned potential OrbMol-v2. The lowest few of each spin were then relaxed in PBE0-D3(BJ), which also gave the harmonic vibrations. That used x2c-TZVPPall on C and H, and the energies' basis on other atoms.", "energies": "Single points on those structures, each with a search for lower electronic states, in x2c-TZVPPall (quadruple zeta from K on) with added diffuse functions, and with no counterpoise correction. Open shells are unrestricted, and so is a singlet where that lowers it. Each species has the spin that is lowest in ωB97M-V, which is the main method. ωB97M(2) is a double hybrid.", "CCSD(T)": "On restricted Hartree–Fock orbitals, in x2c-TZVPPall, plus MP2's change on going to x2c-QZVPPall with added diffuse functions. Hf to Hg instead have cc-pwCVTZ-PP and cc-pwCVQZ-PP, with core potentials. The valence is correlated, with any shells just under it, and the rest is frozen. It isn't extrapolated to a complete basis.", "thermal_terms": "An ideal gas at 1 bar, of rigid rotors with PBE0-D3(BJ)'s unscaled harmonic vibrations. The entropy of modes under about 100 cm⁻¹ is damped by Grimme's formula. Only one conformer counts, so entropies and free energies of floppy molecules are rough. All the methods share these terms, and the spin–orbit shift.", "charges_and_bond_orders": "Intrinsic charges and spin populations come from the DFT code's own form of intrinsic atomic orbitals, and bond orders are Wiberg–Mayer indices in similar orbitals.", "spin_orbit_coupling": "Only degenerate radicals' first-order lowering is counted, from their PBE0 orbitals, or for a free atom from the DFT code's built-in PBE atom."}, "check_against_measurements": "On 36 measured main-group bond enthalpies (nearly all to H, halogens or alkyls, and none of them to Ga or In), ωB97M-V is off by a mean of 10 kJ/mol (3.1%), and passes the marks that were set beforehand. Its changes between like molecules are 18% off, and 40 of the 40 clear ones have the right sign. The other methods' mean errors are PBE0-D3(BJ) 4.7% on 39, r²SCAN-D4 5.4% on 39, ωB97M(2) 3.3%, CCSD(T) 3.3% on 38. Cases that the two ωB97M functionals were probably fitted to don't count for those.", "check_of_the_search": "Of 139 random reactions that were searched again, with 2.5 times the effort and other random starts, 0 of 263 species and 2 of 32 saddles came out over 4 kJ/mol lower. The largest fall in a barrier was 41 kJ/mol (13%). The reaction enthalpies moved by a mean of 0.1 kJ/mol (0.04%). That leaves out 1 whose repeat hadn't ended.", "products_less_reactants": {"enthalpy_at_298_K_kJ_per_mol": {"ωB97M-V": 331.8, "PBE0-D3(BJ)": 313.4, "r²SCAN-D4": 323.1, "ωB97M(2)": 331.1, "CCSD(T)": 337.8}, "agreement": "The 5 values agree on its sign. They span 24 kJ/mol, or 7% of ωB97M-V's.", "its_parts_kJ_per_mol": {"ωB97M-V electronic energy": 344.5, "spin–orbit shift": 0.0, "PBE0-D3(BJ) zero-point energy": -17.6, "heating to 298 K": 4.9}, "PBE0-D3(BJ)_entropy_at_298_K_J_per_mol_K": 115, "ωB97M-V_Gibbs_energy_at_1_bar_kJ_per_mol": {"298 K": 298, "500 K": 274, "700 K": 250}, "D3(BJ)_dispersion's_part_of_PBE0's_value_kJ_per_mol": 0.7}, "the_broken_bond_in_PBE0-D3(BJ)": {"ligand": "H", "distances_Å": {"Zn–H": 1.508}, "bond_order": 0.64, "relaxed_force_constant_N_per_m": 237, "ligand's_intrinsic_charge_e": -0.44, "ligand's_Bader_charge_e": -0.29, "electronic_energy_to_part_the_unrelaxed_fragments_kJ_per_mol": 328, "their_relaxation_afterwards_kJ_per_mol": {"the rest": -2, "the ligand": 0}}, "ceilings_on_the_rate": {"method": "A rough ceiling, as no path was searched: the equilibrium constant, times the rate at which the two products would rejoin if every collision of hard spheres 5 Å across did so, and at most kT/h. A barrier to rejoining, a change of spin or the need to line up makes the real rate lower, perhaps by powers of ten. It's the forward rate alone, in the high-pressure limit, so a small molecule at a reactor's pressure can be far slower, and a surface far faster. The rates aren't checked against measurements, and an error of 10 kJ/mol changes one 8-fold at 300 °C. The methods share their entropies, whose error can be tenfold too, and isn't in the spread.", "200 °C": {"log10_of_the_rate_per_s": {"ωB97M-V": -20.0, "PBE0-D3(BJ)": -18.0, "r²SCAN-D4": -19.1, "ωB97M(2)": -19.9, "CCSD(T)": -20.7}, "spread_across_methods_in_powers_of_ten": 2.7, "in_ωB97M-V": {"set_by": "the products' parting", "ΔH_kJ_per_mol": 333, "log10_of_the_prefactor_of_exp(−ΔH/RT)_per_s": 16.8}}, "300 °C": {"log10_of_the_rate_per_s": {"ωB97M-V": -13.6, "PBE0-D3(BJ)": -12.0, "r²SCAN-D4": -12.8, "ωB97M(2)": -13.6, "CCSD(T)": -14.2}, "spread_across_methods_in_powers_of_ten": 2.2, "in_ωB97M-V": {"set_by": "the products' parting", "ΔH_kJ_per_mol": 334, "log10_of_the_prefactor_of_exp(−ΔH/RT)_per_s": 16.8}}, "400 °C": {"log10_of_the_rate_per_s": {"ωB97M-V": -9.2, "PBE0-D3(BJ)": -7.7, "r²SCAN-D4": -8.5, "ωB97M(2)": -9.1, "CCSD(T)": -9.6}, "spread_across_methods_in_powers_of_ten": 1.9, "in_ωB97M-V": {"set_by": "the products' parting", "ΔH_kJ_per_mol": 334, "log10_of_the_prefactor_of_exp(−ΔH/RT)_per_s": 16.8}}}, "species": [{"species": "ZnHBr", "name": "bromohydridozinc", "formula": "HBrZn", "spin": "singlet", "starts_relaxed": {"by the learned potential": 8, "by DFT, until clearly higher": 3}, "in_PBE0-D3(BJ)": {"bonds_to_the_centre": [{"ligand": "H", "count": 1, "distances_Å": {"Zn–H": 1.508}, "bond_order": 0.64, "relaxed_force_constant_N_per_m": 237, "ligand's_intrinsic_charge_e": -0.44}, {"ligand": "Br", "count": 1, "distances_Å": {"Zn–Br": 2.218}, "bond_order": 0.44, "relaxed_force_constant_N_per_m": 216, "ligand's_intrinsic_charge_e": -0.69}], "angles_degrees": {"Br–Zn–H": [180]}, "centre's_charge_e": {"intrinsic": 1.13, "Bader": 0.83}, "dipole_moment_D": 1.54, "highest_filled_level_eV": -8.37, "orbital_gap_eV": 7.66, "zero_point_energy_kJ_per_mol": 19.2, "entropy_at_298_K_J_per_mol_K": 256, "strongest_harmonic_infrared_bands_[cm⁻¹,km/mol]": [[318, 20], [441, 115], [2014, 87]], "atoms_Å": "Zn 0.000 0.000 0.000; H -1.155 0.510 0.823; Br 1.700 -0.750 -1.211"}}, {"species": "ZnBr", "name": "zinc monobromide", "formula": "BrZn", "spin": "doublet", "⟨S²⟩_in_ωB97M-V": 0.754, "starts_relaxed": {"by the learned potential": 8, "by DFT, until clearly higher": 1}, "in_PBE0-D3(BJ)": {"bonds_to_the_centre": [{"ligand": "Br", "count": 1, "distances_Å": {"Zn–Br": 2.284}, "bond_order": 0.55, "relaxed_force_constant_N_per_m": 157, "ligand's_intrinsic_charge_e": -0.72}], "centre's_charge_e": {"intrinsic": 0.72, "Bader": 0.52}, "centre's_intrinsic_spin_population": 0.72, "dipole_moment_D": 2.51, "highest_filled_level_eV": -6.55, "orbital_gap_eV": 2.94, "zero_point_energy_kJ_per_mol": 1.6, "entropy_at_298_K_J_per_mol_K": 256, "strongest_harmonic_infrared_bands_[cm⁻¹,km/mol]": [[272, 23]], "atoms_Å": "Zn 0.000 0.000 0.000; Br 0.032 0.796 2.141"}}, {"species": "H", "name": "hydrogen atom", "formula": "H", "smiles": "[H]", "spin": "doublet", "⟨S²⟩_in_ωB97M-V": 0.75}], "run_times": ["search over shapes, conformers and spins, with the learned potential OrbMol-v2, 2 runs (2 to 3 atoms): 7 to 12 s each on 4 vCPUs (Intel Xeon).", "PBE0-D3(BJ) relaxations and vibrations, in the DFT code, 3 runs (1 to 3 atoms): 4 to 95 s each on 4 vCPUs (AMD EPYC, Intel Xeon).", "single points in four functionals, with PBE0's charges and bond orders, in the DFT code, 3 runs (1 to 3 atoms): 7 to 42 s each on 4 vCPUs (AMD EPYC, Intel Xeon).", "CCSD(T) in a triple-zeta basis, and MP2 in a quadruple-zeta one, in the DFT code, 3 runs (1 to 3 atoms): 2 to 19 s each on 4 vCPUs (AMD EPYC).", "PBE0-D3(BJ) single points of the two unrelaxed fragments, in the DFT code (2 atoms): 6 s on 4 vCPUs (AMD EPYC)."]}